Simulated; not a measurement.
{"formula": "Pt2MnAl", "space_group": "I4/mmm", "property": "altermagnetism and spin splitting", "method": {"name": "r²SCAN", "program": "dft", "known_error": "Its classing of a given order agreed with a second analysis for all 137 antiferromagnets in our tests, so it is as sure as the calculated order and structure."}, "notes": ["These values belong to the calculated collinear order, which may well not be the real one, and another order would have others.", "In the calculated order, spins are opposed in half of the Mn–Mn pairs at 4.29 Å and in all at 4.54 Å. The real crystal's pattern can be another.", "The values leave out spin–orbit coupling.", "The remaining notes are on the crystal's structure and ground state.", "r²SCAN can give a metal moments that are too large, or that the real one lacks, and can choose the wrong order."], "caution": "The crystal's structure or ground state is in some doubt; see the notes after the results.", "values": {"is_altermagnet": false, "largest_spin_moment_within_a_sphere_μB": 4.02}, "structure": {"cell": {"a": 4.541, "c": 5.687}, "sites": [["Pt", "4d", 0, 0.5, 0.25], ["Mn", "2a", 0, 0, 0], ["Al", "2b", 0, 0, 0.5]], "relaxed_in": "r²SCAN", "starting_structure": "a calculated one from the Materials Project"}, "ground_state": {"method": "r²SCAN", "program": "dft", "energy_above_hull_meV_per_atom": 54, "magnetic_order": "antiferromagnetic", "kind_of_order_is_decided_in_this_method": false}, "notes_on_the_results": {"notes": ["It isn't an altermagnet, since a translation takes one spin's atoms to the other's, which makes the two spins' bands the same at every k-point. None of the orders that were searched is one.", "The remaining notes are on the crystal's structure and ground state.", "The crystal's relaxation began in space group Fm-3m with 4 atoms in the primitive cell, and didn't keep that symmetry.", "The magnetic order is undecided, since the lowest states are too close to rank with confidence."]}}